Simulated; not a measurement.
{"material": "KNb₀.₇₅Sb₀.₂₅O₃/KTaO₃ on KNb₀.₇₅Sb₀.₂₅O₃(001)", "family": "junctions of perovskite oxides", "design": {"substrate": "KNb0.75Sb0.25O3", "face": "001", "first": "KNb0.75Sb0.25O3", "second": "KTaO3"}, "junction": "KNb₀.₇₅Sb₀.₂₅O₃/KTaO₃ on KNb₀.₇₅Sb₀.₂₅O₃(001)", "structure": "perovskite", "substrate": "KNb₀.₇₅Sb₀.₂₅O₃", "face": "(001)", "method": {"program": "dft", "version": "0.2.0 for most permittivities and relaxations of superlattices", "settings": "PAW at 520 eV. Each layer is relaxed in r²SCAN as a strained bulk crystal. Its band edges are those of a dielectric-dependent hybrid, which is PBE0 with its share of exact exchange set once to the inverse of the layer's electronic permittivity in r²SCAN. r²SCAN adds the shifts from a finer k-mesh and from spin–orbit coupling. The potentials at the atoms of an r²SCAN superlattice line up the two layers, whose middles are held while the interfaces relax, and the barriers are the mean of its two interfaces'."}, "check_against_measurements": {"summary": "The barrier for holes was compared with five measured junctions (Schafranek et al., 2011; Treske et al., 2015; Baniecki et al., 2017; Kim et al., 2019; Hoffmann et al., 2026), which are too few for a verdict. Two of the five are photoemission values that their authors think 0.3 and 0.4 eV too small, and two more junctions were left out since laboratories disagree. Its mean error was 0.58 eV in a value, more than the measured values' mean size of 0.34 eV, and 0.43 eV in a change between two junctions, which beats predicting no change (0.73 eV) only through one of the five. Two barriers calculated as 1.1 eV were measured as 0.16 and 0.30 eV, and one calculated as −0.54 eV as 0.15 eV. HSE06, which hadn't been chosen beforehand, did better on the same five, with 0.37 eV in a value and 0.16 eV in a change. The barrier for electrons did worse than predicting no change, with a mean error of 1.2 eV on six junctions, whose values were derived from valence offsets and gaps, or from tunnelling fits that their authors call underestimates (Kim et al., 2017 and 2019; Cho et al., 2021). Alloys and the gaps are unchecked.", "properties": {"barrier for holes": {"bar": "missed, with too few cases, an error in a change of 0.43 eV, against a bar of 0.35 and 0.73 for predicting no change, and an error in a value of 0.58 eV, against a bar of 0.17", "least_change_taken_as_resolved": "0.75 eV"}}, "failed": {"barrier for electrons": "an error in a change of 0.83 eV, against a bar of 0.13 and 0.27 for predicting no change"}}, "warnings": "An alloy is one small ordered cell, the interfaces are undoped, and the atoms don't vibrate. Whether a layer could be grown, or would relax its strain, separate or take another structure, is untested. Each bulk layer keeps a centre of inversion, so a ferroelectric is calculated unpolarised. The superlattice's free planes can polarise. In five junctions with a titanate, barring their moves in the plane changed the r²SCAN line-up by up to 0.05 eV. Relaxed in the DFT code's r²SCAN, eleven alloys' lattice constants lay from 0.1% below to 0.8% above the interpolated ones, so an alloy's strains can be out by that much. Two B cations in equal amounts are in rock-salt order, whose gap may be far from a random alloy's. The layers share an AO plane at one interface and a BO₂ plane at the other, and the barriers are the mean of the two. Those planes leave no charge even where the cations' valences differ, so any electron gas is left out.", "definitions": "The barrier for electrons is the second layer's conduction edge less the first's, and that for holes is the first's valence edge less the second's. Of the four methods, the last is the result, and the only one that the check against measurements speaks of. The substrate only sets the lattice in the plane. Strain is positive under tension, against a lattice that in an alloy is interpolated linearly between calculated ones.", "barriers_from_the_first_layer_into_the_second_eV": {"r²SCAN": {"electrons": 0.63, "holes": -0.014}, "HSE06": {"electrons": 0.716, "holes": -0.035}, "dielectric-dependent hybrid": {"electrons": 0.72, "holes": 0.001}, "that hybrid with spin–orbit coupling": {"electrons": 0.576, "holes": 0.002}}, "calculated_alignment": "between straddling and staggered, as one barrier is under 0.1 eV", "layers": [{"material": "KNb₀.₇₅Sb₀.₂₅O₃", "is_an_ordered_model_of_an_alloy": true, "strains_along_the_cell_vectors_in_the_plane_percent": [0.0, 0.0], "principal_strains_in_the_plane_percent": [0.0, 0.0], "strain_along_the_growth_percent": -0.04, "mean_bonds_A": {"Nb–O": 1.994, "Sb–O": 1.994}, "mean_B_O_B_angles_degrees": {"in the plane": 180.0, "across the plane": 180.0}, "electronic_permittivity_r2scan": 5.06, "share_of_exact_exchange": 0.198, "orbitals_of_the_edges_r2scan": {"valence": {"O 2p": 1.0}, "conduction": {"Nb 4d": 1.0}}, "gap_eV": {"r²SCAN": 2.012, "HSE06": 2.9, "dielectric-dependent hybrid": 3.203, "that hybrid with spin–orbit coupling": 3.199}, "structure_before_relaxing_A": {"symbols": ["O", "O", "O", "O", "O", "O", "O", "O", "O", "O", "O", "O", "Nb", "Nb", "Nb", "Sb", "K", "K", "K", "K"], "cell": [[5.64, 0.0, 0.0], [0.0, 5.64, 0.0], [0.0, 0.0, 7.976]], "positions": [[1.269, 1.551, -0.199404], [4.089, 1.269, 0.199404], [1.551, 4.371, -0.199404], [4.371, 4.089, 0.199404], [0.281994, 0.0, 1.994], [2.538006, 2.82, 1.994], [1.269, 1.551, 4.187404], [4.089, 1.269, 3.788596], [1.551, 4.371, 4.187404], [4.371, 4.089, 3.788596], [-0.281994, 0.0, 5.982], [3.101994, 2.82, 5.982], [0.0, 0.0, 0.0], [2.82, 2.82, 0.0], [0.0, 0.0, 3.988], [2.82, 2.82, 3.988], [2.82, 0.0, 1.994], [0.0, 2.82, 1.994], [2.82, 0.0, 5.982], [0.0, 2.82, 5.982]]}, "structure_after_relaxing_A": {"symbols": ["O", "O", "O", "O", "O", "O", "O", "O", "O", "O", "O", "O", "Nb", "Nb", "Nb", "Sb", "K", "K", "K", "K"], "cell": [[5.64, 0.0, 0.0], [0.0, 5.64, 0.0], [3.7e-05, 6e-05, 7.972989]], "positions": [[1.410257, 1.410378, 7.972894], [4.229731, 1.410144, 6.4e-05], [1.410305, 4.229917, 7.972924], [4.22978, 4.229683, 9.5e-05], [0.000197, -2.8e-05, 1.993051], [2.819895, 2.819974, 1.992842], [1.409827, 1.409816, 3.986607], [4.230246, 1.409831, 3.986404], [1.409791, 4.23023, 3.986585], [4.230209, 4.230245, 3.986382], [5.639839, 8.8e-05, 5.979938], [2.820142, 2.820086, 5.980147], [0.0, 0.0, -0.0], [2.82, 2.82, -0.0], [1.8e-05, 3e-05, 3.986494], [2.820018, 2.82003, 3.986494], [2.820085, 5.1e-05, 1.987983], [2.2e-05, 2.819997, 1.987964], [2.819951, 9e-06, 5.985005], [1.4e-05, 2.820063, 5.985025]]}}, {"material": "KTaO₃", "is_an_ordered_model_of_an_alloy": false, "strains_along_the_cell_vectors_in_the_plane_percent": [-0.05, -0.05], "principal_strains_in_the_plane_percent": [-0.05, -0.05], "strain_along_the_growth_percent": 0.01, "mean_bonds_A": {"Ta–O": 1.994}, "mean_B_O_B_angles_degrees": {"in the plane": 180.0, "across the plane": 179.9}, "electronic_permittivity_r2scan": 4.91, "share_of_exact_exchange": 0.204, "orbitals_of_the_edges_r2scan": {"valence": {"O 2p": 1.0}, "conduction": {"Ta 5d": 1.0}}, "gap_eV": {"r²SCAN": 2.628, "HSE06": 3.581, "dielectric-dependent hybrid": 3.924, "that hybrid with spin–orbit coupling": 3.777}, "structure_before_relaxing_A": {"symbols": ["O", "O", "O", "O", "O", "O", "O", "O", "O", "O", "O", "O", "Ta", "Ta", "Ta", "Ta", "K", "K", "K", "K"], "cell": [[5.64, 0.0, 0.0], [0.0, 5.64, 0.0], [0.0, 0.0, 7.982547]], "positions": [[1.269, 1.551, -0.199574], [4.089, 1.269, 0.199574], [1.551, 4.371, -0.199574], [4.371, 4.089, 0.199574], [0.281986, 0.0, 1.995637], [2.538014, 2.82, 1.995637], [1.269, 1.551, 4.190847], [4.089, 1.269, 3.791699], [1.551, 4.371, 4.190847], [4.371, 4.089, 3.791699], [-0.281986, 0.0, 5.98691], [3.101986, 2.82, 5.98691], [0.0, 0.0, 0.0], [2.82, 2.82, 0.0], [0.0, 0.0, 3.991273], [2.82, 2.82, 3.991273], [2.82, 0.0, 1.995637], [0.0, 2.82, 1.995637], [2.82, 0.0, 5.98691], [0.0, 2.82, 5.98691]]}, "structure_after_relaxing_A": {"symbols": ["O", "O", "O", "O", "O", "O", "O", "O", "O", "O", "O", "O", "Ta", "Ta", "Ta", "Ta", "K", "K", "K", "K"], "cell": [[5.64, 0.0, 0.0], [0.0, 5.64, 0.0], [0.0, 0.0, 7.981046]], "positions": [[1.409765, 1.41025, 7.980501], [4.229765, 1.40975, 0.000545], [1.410235, 4.23025, 7.980501], [4.230235, 4.22975, 0.000545], [0.000889, -1e-06, 1.995261], [2.819111, 2.819999, 1.995261], [1.409765, 1.41025, 3.991068], [4.229765, 1.40975, 3.989978], [1.410235, 4.23025, 3.991068], [4.230235, 4.22975, 3.989978], [5.639111, 1e-06, 5.985784], [2.820889, 2.820001, 5.985784], [0.0, 0.0, 0.0], [2.82, 2.82, 0.0], [0.0, 0.0, 3.990523], [2.82, 2.82, 3.990523], [2.820209, -0.000162, 1.995261], [-0.000209, 2.819838, 1.995261], [2.819791, 0.000162, 5.985784], [0.000209, 2.820162, 5.985784]]}}], "superlattice": {"thicknesses_A": {"KNb₀.₇₅Sb₀.₂₅O₃": 21.9, "KTaO₃": 25.9}, "atoms_held": [1, 3, 6, 8, 11, 14, 17, 20, 23, 26, 29, 31, 34, 36, 39, 42, 45, 48, 51, 53, 56, 59, 63, 66, 70, 73, 76, 79, 82, 85, 89, 92, 95, 98, 102, 105, 108, 111, 115, 118], "structure_before_relaxing_A": {"symbols": ["O", "O", "O", "O", "O", "O", "O", "O", "O", "O", "O", "O", "O", "O", "O", "O", "O", "O", "O", "O", "O", "O", "O", "O", "O", "O", "O", "O", "O", "O", "O", "O", "O", "Nb", "Nb", "Nb", "Nb", "Nb", "Nb", "Nb", "Nb", "Sb", "Sb", "Sb", "K", "K", "K", "K", "K", "K", "K", "K", "K", "K", "K", "O", "O", "O", "O", "O", "O", "O", "O", "O", "O", "O", "O", "O", "O", "O", "O", "O", "O", "O", "O", "O", "O", "O", "O", "O", "O", "O", "O", "O", "O", "O", "O", "O", "O", "O", "O", "O", "O", "O", "Ta", "Ta", "Ta", "Ta", "Ta", "Ta", "Ta", "Ta", "Ta", "Ta", "Ta", "Ta", "Ta", "K", "K", "K", "K", "K", "K", "K", "K", "K", "K", "K", "K", "K"], "cell": [[5.64, 0.0, 0.0], [0.0, 5.64, 0.0], [0.000102, 0.000165, 47.864119]], "positions": [[1.410322, 1.410483, 47.864024], [1.410257, 1.410378, 7.972894], [1.410294, 1.410438, 15.945883], [4.229768, 1.410204, 7.973053], [4.229805, 1.410264, 15.946042], [1.41037, 4.230022, 47.864054], [1.410305, 4.229917, 7.972924], [1.410342, 4.229977, 15.945913], [4.229817, 4.229743, 7.973084], [4.229854, 4.229803, 15.946073], [0.000197, 5.639972, 1.993051], [0.000234, 5.640032, 9.96604], [0.000271, 9.2e-05, 17.939029], [2.819895, 2.819974, 1.992842], [2.819932, 2.820034, 9.965831], [2.819969, 2.820094, 17.93882], [1.409827, 1.409816, 3.986607], [1.409864, 1.409876, 11.959596], [1.409901, 1.409936, 19.932585], [4.230246, 1.409831, 3.986404], [4.230283, 1.409891, 11.959393], [4.23032, 1.409951, 19.932382], [1.409791, 4.23023, 3.986585], [1.409828, 4.23029, 11.959574], [1.409865, 4.23035, 19.932563], [4.230209, 4.230245, 3.986382], [4.230246, 4.230305, 11.959371], [4.230283, 4.230365, 19.93236], [5.639839, 8.8e-05, 5.979938], [5.639876, 0.000148, 13.952927], [2.820142, 2.820086, 5.980147], [2.820179, 2.820146, 13.953136], [2.820216, 2.820206, 21.926125], [0.0, -0.0, 0.0], [3.7e-05, 6e-05, 7.972989], [7.4e-05, 0.00012, 15.945978], [2.820037, 2.82006, 7.972989], [2.820074, 2.82012, 15.945978], [1.8e-05, 3e-05, 3.986494], [5.5e-05, 9e-05, 11.959483], [9.2e-05, 0.00015, 19.932472], [2.820018, 2.82003, 3.986494], [2.820055, 2.82009, 11.959483], [2.820092, 2.82015, 19.932472], [2.820085, 5.1e-05, 1.987983], [2.820122, 0.000111, 9.960972], [2.820159, 0.000171, 17.933961], [2.2e-05, 2.819997, 1.987964], [5.9e-05, 2.820057, 9.960953], [9.6e-05, 2.820117, 17.933942], [2.819951, 5.640009, 5.985005], [2.819988, 6.9e-05, 13.957994], [1.4e-05, 2.820063, 5.985025], [5.1e-05, 2.820123, 13.958014], [8.8e-05, 2.820183, 21.931003], [1.409867, 1.410415, 23.920436], [1.409867, 1.410415, 31.901482], [1.409867, 1.410415, 39.882528], [4.229867, 1.409915, 23.921526], [4.229867, 1.409915, 31.902572], [4.229867, 1.409915, 39.883618], [4.229765, 1.40975, 0.000545], [1.410337, 4.230415, 23.920436], [1.410337, 4.230415, 31.901482], [1.410337, 4.230415, 39.882528], [4.230337, 4.229915, 23.921526], [4.230337, 4.229915, 31.902572], [4.230337, 4.229915, 39.883618], [4.230235, 4.22975, 0.000545], [0.000991, 0.000164, 25.916242], [0.000991, 0.000164, 33.897288], [0.000991, 0.000164, 41.878334], [2.819213, 2.820164, 25.916242], [2.819213, 2.820164, 33.897288], [2.819213, 2.820164, 41.878334], [1.409867, 1.410415, 27.912049], [1.409867, 1.410415, 35.893095], [1.409867, 1.410415, 43.874141], [4.229867, 1.409915, 27.910959], [4.229867, 1.409915, 35.892005], [4.229867, 1.409915, 43.873051], [1.410337, 4.230415, 27.912049], [1.410337, 4.230415, 35.893095], [1.410337, 4.230415, 43.874141], [4.230337, 4.229915, 27.910959], [4.230337, 4.229915, 35.892005], [4.230337, 4.229915, 43.873051], [5.639213, 0.000166, 21.925719], [5.639213, 0.000166, 29.906765], [5.639213, 0.000166, 37.887811], [5.639213, 0.000166, 45.868857], [2.820991, 2.820166, 29.906765], [2.820991, 2.820166, 37.887811], [2.820991, 2.820166, 45.868857], [0.000102, 0.000165, 23.920981], [0.000102, 0.000165, 31.902027], [0.000102, 0.000165, 39.883073], [2.820102, 2.820165, 23.920981], [2.820102, 2.820165, 31.902027], [2.820102, 2.820165, 39.883073], [2.82, 2.82, 0.0], [0.000102, 0.000165, 27.911504], [0.000102, 0.000165, 35.89255], [0.000102, 0.000165, 43.873596], [2.820102, 2.820165, 27.911504], [2.820102, 2.820165, 35.89255], [2.820102, 2.820165, 43.873596], [2.820311, 5.640003, 25.916242], [2.820311, 5.640003, 33.897288], [2.820311, 5.640003, 41.878334], [5.639893, 2.820003, 25.916242], [5.639893, 2.820003, 33.897288], [5.639893, 2.820003, 41.878334], [2.819893, 0.000327, 21.925719], [2.819893, 0.000327, 29.906765], [2.819893, 0.000327, 37.887811], [2.819893, 0.000327, 45.868857], [0.000311, 2.820327, 29.906765], [0.000311, 2.820327, 37.887811], [0.000311, 2.820327, 45.868857]]}, "structure_after_relaxing_A": {"symbols": ["O", "O", "O", "O", "O", "O", "O", "O", "O", "O", "O", "O", "O", "O", "O", "O", "O", "O", "O", "O", "O", "O", "O", "O", "O", "O", "O", "O", "O", "O", "O", "O", "O", "Nb", "Nb", "Nb", "Nb", "Nb", "Nb", "Nb", "Nb", "Sb", "Sb", "Sb", "K", "K", "K", "K", "K", "K", "K", "K", "K", "K", "K", "O", "O", "O", "O", "O", "O", "O", "O", "O", "O", "O", "O", "O", "O", "O", "O", "O", "O", "O", "O", "O", "O", "O", "O", "O", "O", "O", "O", "O", "O", "O", "O", "O", "O", "O", "O", "O", "O", "O", "Ta", "Ta", "Ta", "Ta", "Ta", "Ta", "Ta", "Ta", "Ta", "Ta", "Ta", "Ta", "Ta", "K", "K", "K", "K", "K", "K", "K", "K", "K", "K", "K", "K", "K"], "cell": [[5.64, 0.0, 0.0], [0.0, 5.64, 0.0], [0.000102, 0.000165, 47.864119]], "positions": [[1.411123, 1.410953, 47.861238], [1.410257, 1.410378, 7.972894], [1.410319, 1.410353, 15.946506], [4.229768, 1.410204, 7.973053], [4.230008, 1.410184, 15.94667], [1.411171, 4.229552, 47.861268], [1.410305, 4.229917, 7.972924], [1.410367, 4.230062, 15.946536], [4.229817, 4.229743, 7.973084], [4.230057, 4.229883, 15.946701], [0.000474, 5.639972, 1.988249], [0.000234, 5.640032, 9.96604], [0.000558, 9.2e-05, 17.940886], [2.820048, 2.819974, 1.99849], [2.819932, 2.820034, 9.965831], [2.820111, 2.820094, 17.939928], [1.409079, 1.408836, 3.987925], [1.409864, 1.409876, 11.959596], [1.409527, 1.409187, 19.931981], [4.231352, 1.40895, 3.98782], [4.230283, 1.409891, 11.959393], [4.231478, 1.409259, 19.931998], [1.409043, 4.23121, 3.987903], [1.409828, 4.23029, 11.959574], [1.409491, 4.231099, 19.931959], [4.231315, 4.231126, 3.987798], [4.230246, 4.230305, 11.959371], [4.231441, 4.231057, 19.931976], [5.640049, 8.8e-05, 5.979763], [5.639876, 0.000148, 13.952927], [2.820105, 2.820086, 5.979482], [2.820179, 2.820146, 13.953136], [2.820413, 2.820206, 21.92172], [0.000131, 0.0, 0.004145], [3.7e-05, 6e-05, 7.972989], [0.000292, 0.00012, 15.946376], [2.820037, 2.82006, 7.972989], [2.820256, 2.82012, 15.947475], [0.000212, 3e-05, 3.989892], [5.5e-05, 9e-05, 11.959483], [0.000597, 0.00015, 19.93246], [2.820134, 2.82003, 3.98442], [2.820055, 2.82009, 11.959483], [2.820405, 2.82015, 19.935273], [2.820596, 5.1e-05, 1.991708], [2.820122, 0.000111, 9.960972], [2.820778, 0.000171, 17.935488], [0.000147, 2.819997, 1.991712], [5.9e-05, 2.820057, 9.960953], [0.000492, 2.820117, 17.935545], [2.820127, 5.640009, 5.984607], [2.819988, 6.9e-05, 13.957994], [1.8e-05, 2.820063, 5.984607], [5.1e-05, 2.820123, 13.958014], [0.000115, 2.820183, 21.924959], [1.410396, 1.410238, 23.92352], [1.409867, 1.410415, 31.901482], [1.410548, 1.410905, 39.882968], [4.230625, 1.409741, 23.923461], [4.229867, 1.409915, 31.902572], [4.229559, 1.410414, 39.88347], [4.229396, 1.410465, -0.002822], [1.410866, 4.230592, 23.92352], [1.410337, 4.230415, 31.901482], [1.411018, 4.229925, 39.882968], [4.231095, 4.230089, 23.923461], [4.230337, 4.229915, 31.902572], [4.230029, 4.229416, 39.88347], [4.229866, 4.229035, -0.002822], [0.001014, 0.000164, 25.921005], [0.000991, 0.000164, 33.897288], [0.000631, 0.000164, 41.876092], [2.820548, 2.820164, 25.906309], [2.819213, 2.820164, 33.897288], [2.820224, 2.820164, 41.881022], [1.411163, 1.411269, 27.910169], [1.409867, 1.410415, 35.893095], [1.411084, 1.411338, 43.874379], [4.2295, 1.410782, 27.909975], [4.229867, 1.409915, 35.892005], [4.229236, 1.410841, 43.874342], [1.411633, 4.229561, 27.910169], [1.410337, 4.230415, 35.893095], [1.411554, 4.229492, 43.874379], [4.22997, 4.229048, 27.909975], [4.230337, 4.229915, 35.892005], [4.229706, 4.228989, 43.874342], [5.641009, 0.000166, 21.933627], [5.640051, 0.000166, 29.90699], [5.639213, 0.000166, 37.887811], [5.640487, 0.000166, 45.860224], [2.820556, 2.820166, 29.904238], [2.820991, 2.820166, 37.887811], [2.820241, 2.820166, 45.878971], [0.000764, 0.000165, 23.919066], [0.000102, 0.000165, 31.902027], [0.000258, 0.000165, 39.885756], [2.82057, 2.820165, 23.920855], [2.820102, 2.820165, 31.902027], [2.820328, 2.820165, 39.881139], [2.819994, 2.82, -0.002204], [0.000681, 0.000165, 27.907994], [0.000102, 0.000165, 35.89255], [0.000472, 0.000165, 43.878394], [2.820574, 2.820165, 27.912156], [2.820102, 2.820165, 35.89255], [2.820301, 2.820165, 43.870074], [2.821117, 5.640003, 25.91428], [2.820311, 5.640003, 33.897288], [2.820752, 5.640003, 41.87921], [5.640605, 2.820003, 25.914378], [5.639893, 2.820003, 33.897288], [5.640305, 2.820003, 41.879205], [2.820602, 0.000327, 21.925173], [2.820422, 0.000327, 29.905834], [2.819893, 0.000327, 37.887811], [2.820392, 0.000327, 45.873292], [0.000173, 2.820327, 29.905761], [0.000311, 2.820327, 37.887811], [-0.000251, 2.820327, 45.873293]]}}, "run_times": ["r²SCAN relaxation of a strained layer in the DFT code, 4 runs (20 atoms): 22 to 41 s each on 16 vCPUs (AMD EPYC, Intel Xeon).", "r²SCAN bands and permittivity of a strained layer in the DFT code, 2 runs (20 atoms): 73 to 119 s each on 16 vCPUs (AMD EPYC).", "r²SCAN, HSE06, dielectric-dependent hybrid and spin–orbit levels of a strained layer in the DFT code, 2 runs (20 atoms): 157 to 197 s each on 16 vCPUs (AMD EPYC).", "r²SCAN relaxation of the superlattice (120 atoms): 204 s on 16 vCPUs (AMD EPYC)."]}